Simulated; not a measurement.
{"formula": "Na3Tl2RuO6", "space_group": "C2/m", "property": "band gap", "method": {"name": "HSE06, without phonons or spin–orbit coupling", "program": "dft", "known_error": "In our tests HSE06 left no gap in two magnets that are measured to have one of about 1 eV or more."}, "notes": ["The calculation keeps the crystal's symmetry, so it could miss a gap that needs orbitals or charges to order, or atoms to pair.", "Spin–orbit coupling, which is left out, can open a gap in a partly filled 4d or 5d shell.", "An atomic sphere holds only a third to three quarters of a 4d or 5d ion's spin.", "The remaining notes are on the crystal's structure and ground state.", "Without a U, r²SCAN can turn an insulating oxide or halide with moments into a metal.", "The magnetic orders were compared without spin–orbit coupling, which is strong on Ru, and can change which is lowest.", "r²SCAN can give a metal moments that are too large, or that the real one lacks, and can choose the wrong order."], "structure": {"cell": {"a": 5.847, "b": 10.108, "c": 5.653, "beta": 110.67}, "sites": [["Na", "2a", 0, 0, 0], ["Na", "4g", 0, 0.3394, 0], ["Tl", "4h", 0, 0.1676, 0.5], ["Ru", "2d", 0, 0.5, 0.5], ["O", "4i", 0.2836, 0, 0.7055], ["O", "8j", 0.2134, 0.357, 0.716]], "relaxed_in": "r²SCAN", "starting_structure": "a calculated one from the Alexandria database"}, "values": {"band_gap_eV": 0.0, "sizes_of_the_largest_moments_within_atomic_spheres_μB": {"Ru": 0.88}}, "ground_state": {"method": "r²SCAN", "program": "dft", "energy_above_hull_meV_per_atom": 43, "band_gap_eV": 0.0, "band_gap_with_spin_orbit_eV": 0.0, "magnetic_order": "ferromagnetic"}, "notes_on_the_results": {"notes": ["The valence and conduction bands overlap, by at least 0.67 eV.", "It isn't counted as a half-metal in HSE06: the majority spin has a gap of 1.08 eV, but the Fermi level lies at or beyond its upper edge."]}, "run_times": {"this_property": ["HSE06 single point with band energies, 2 runs (12 atoms, 5×5×5 k-mesh, bands at 13 k-points, spin-polarised): 87 s to 1.7 min each on 16 vCPUs (Intel Xeon).", "PBEsol+U single point, 4 runs (12 atoms, 3×3×3 k-mesh, spin-polarised): 18 to 74 s each on 4 vCPUs (Intel Xeon), summing to 3.0 min.", "PBEsol+U search for the lowest filling of the orbitals (12 atoms, 3×3×3 k-mesh, spin-polarised, light settings): 2.6 min on 4 vCPUs (Intel Xeon).", "PBEsol+U single point, 3 runs (12 atoms, 3×3×3 k-mesh, spin-polarised): 8 to 30 s each on 4 vCPUs (Intel Xeon), summing to 54 s.", "Together these used 77 vCPU-minutes."]}}